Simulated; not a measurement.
{"formula": "Ba5Bi2AsO", "space_group": "Cmc2_1", "property": "relaxed structure and formation energy", "method": {"name": "r²SCAN+rVV10", "program": "our DFT code"}, "notes": ["The values with spin–orbit coupling rest on a further run, with no atom moved. All the others leave it out. In our tests on six compounds, our DFT code and VASP differed by 0.01 eV per atom on average in the coupling's effect on the formation energy.", "The hull is built from a list of measured and predicted phases of these elements, in the same method. Most of those were relaxed by a learned potential and then loosely by DFT, which in a few left the potential's cell as it was.", "Without spin–orbit coupling, which lowers free atoms of Tl, Pb, Bi and Po, the cohesive energy is too high.", "The states at the Fermi level are averaged over about 0.1 eV.", "A label such as Ba1 counts that element's sites, in the structure's order.", "The formation energy is relative to bcc Ba, rhombohedral Bi, grey As and O₂ molecules.", "Our list of phases has no other structure of this formula, so none was compared."], "structure": {"cell": {"a": 4.539, "b": 20.272, "c": 15.438}, "sites": [["Ba", "4a", 0, 0.0115, 0], ["Ba", "4a", 0, 0.1637, 0.2351], ["Ba", "4a", 0, 0.1645, 0.6053], ["Ba", "4a", 0, 0.2056, 0.8988], ["Ba", "4a", 0, 0.4779, 0.2173], ["Bi", "4a", 0, 0.3586, 0.562], ["Bi", "4a", 0, 0.3895, 0.9079], ["As", "4a", 0, 0.3191, 0.2547], ["O", "4a", 0, 0.0391, 0.6404]], "relaxed_in": "r²SCAN+rVV10", "before_relaxation": {"source": "a calculated one from the Alexandria database", "space_group": "Cmc2_1", "cell": {"a": 4.61, "b": 20.658, "c": 15.627}, "sites": [["Ba", "4a", 0, 0.0092, 0], ["Ba", "4a", 0, 0.1611, 0.2284], ["Ba", "4a", 0, 0.1671, 0.6038], ["Ba", "4a", 0, 0.2067, 0.8934], ["Ba", "4a", 0, 0.4728, 0.2182], ["Bi", "4a", 0, 0.3613, 0.5551], ["Bi", "4a", 0, 0.3901, 0.9024], ["As", "4a", 0, 0.3147, 0.2497], ["O", "4a", 0, 0.0429, 0.6409]]}}, "values": {"formation_energy_eV_per_atom": -1.545, "energy_above_hull_meV_per_atom": 93, "cohesive_energy_eV_per_atom": 4.0, "band_gap_eV": 0.0, "states_at_fermi_level_per_eV_per_atom": 0.25, "unenhanced_sommerfeld_coefficient_mJ_per_K2_per_mol_of_atoms": 0.58, "density_g_per_cm3": 5.59, "volume_Å3_per_atom": 39.46, "magnetic_order": "none", "formation_energy_with_spin_orbit_eV_per_atom": -1.558, "band_gap_with_spin_orbit_eV": 0.0, "states_at_fermi_level_with_spin_orbit_per_eV_per_atom": 0.27, "dimensions_of_bonding": 3, "is_polar": true, "nearest_neighbours_Å": {"Ba–O": 2.4, "Ba–As": 3.17, "Ba–Bi": 3.53}, "neighbours": {"Ba1": "1 O at 2.40 Å and 4 Bi (2 at 3.61 and 2 at 3.65 Å)", "Ba2": "1 As at 3.17 Å and 4 Bi (2 at 3.53 and 2 at 3.66 Å)", "Ba3": "1 O at 2.60 Å, 2 As at 3.25 Å, 1 Ba at 3.92 Å and 3 Bi (2 at 3.95 and 1 at 3.99 Å)", "Ba4": "2 As at 3.22 Å (90° apart) and 3 Bi (2 at 3.63 and 1 at 3.73 Å)", "Ba5": "2 O at 2.58 Å (123° apart), 1 As at 3.27 Å, 2 Bi at 3.99 and 4.09 Å and 4 Ba (2 at 4.06 and 2 at 4.11 Å)", "Bi1": "8 Ba at 3.53 to 4.09 Å", "Bi2": "8 Ba at 3.65 to 3.99 Å", "As": "6 Ba at 3.17 to 3.27 Å [AsBa₆ octahedron, angles 77 to 106°]", "O": "4 Ba (1 at 2.40, 2 at 2.58 and 1 at 2.60 Å) [OBa₄ tetrahedron, angles 103 to 123°]"}, "lowest_mixture_of_other_formulas": [{"formula": "Ba4Bi2O", "space_group": "I4mm", "share_of_atoms": 0.562, "formation_energy_eV_per_atom": -1.729, "structure_is_from": "the Materials Project"}, {"formula": "Ba5As4", "space_group": "Cmce", "share_of_atoms": 0.25, "formation_energy_eV_per_atom": -1.375, "structure_is_by_analogy": true}, {"formula": "Ba2BiO", "space_group": "I4/m", "share_of_atoms": 0.123, "formation_energy_eV_per_atom": -2.017, "structure_is_from": "our own calculations"}, {"formula": "Ba11Bi10", "space_group": "Immm", "share_of_atoms": 0.065, "formation_energy_eV_per_atom": -1.142, "structure_is_by_analogy": true}], "energy_above_that_mixture_meV_per_atom": 93}, "notes_on_the_results": {"notes": ["DFT reaches this structure both by itself and after a learned potential has taken the relaxation's first steps. No distortion of lower symmetry was looked for, except any that an order of spins or orbitals brings, so the crystal may be unstable against one.", "Through its 0 to 2 As and 0 to 2 O, each Ba shares edges with 0 to 3 Ba, and corners with 3 to 8 Ba (Ba–O/As–Ba 85 to 177°). That count leaves out Bi.", "No lower state came from starting with parallel or opposed spins.", "Its electrons could fill whole bands, but these overlap the next by at least 1.07 eV."], "on_the_method": {"known_error": "On compounds with a large volume per atom in our tests, it missed measured formation enthalpies by 0.06 eV per atom and volumes by 1.7% on average. Its competing phases and elements may have used any of our builds. Put on one zero, their energies agreed within 0.13 meV per atom in nine of ten, but about one magnetic run in fifty ended in another state."}}, "run_times": {"relaxation_and_ground_state": ["The learned potential PET-MAD, first guess at the structure, which DFT may not use (18 atoms): 10 s on 4 vCPUs (Intel Xeon).", "Our DFT code, r²SCAN+rVV10 single point, 11 runs: from 12 s (18 atoms, 20 k-points, spin-polarised) to 2.7 min (36 atoms, 40 k-points, spin-polarised, light settings) on 16 vCPUs, summing to 6.6 min.", "Our DFT code, r²SCAN+rVV10 relaxation, 3 runs (18 atoms): from 15 s (24 k-points, 5 steps) to 3.0 min (144 k-points, 6 steps) on 16 vCPUs, summing to 3.8 min.", "Our DFT code, r²SCAN+rVV10 single point with band energies (18 atoms, 80 k-points, bands at 98 k-points): 84 s on 16 vCPUs (Intel Xeon).", "Our DFT code, r²SCAN+rVV10 single point with density of states (18 atoms, 40 k-points, 320-point k-mesh for the density of states): 33 s on 16 vCPUs (Intel Xeon).", "Our DFT code, r²SCAN+rVV10+SOC single point with density of states (18 atoms, 40 k-points, 320-point k-mesh for the density of states): 6.4 min on 16 vCPUs (Intel Xeon).", "Together these used 5.0 vCPU-hours."]}}